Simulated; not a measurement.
{"formula": "Hg(NO3)I", "space_group": "Pnma", "property": "electric field gradients and quadrupole couplings", "method": {"name": "r²SCAN+rVV10", "program": "dft", "known_error": "These runs use's own PAW data, which differ from the ground state's."}, "notes": ["The gradients are for atoms at rest. Vzz is the tensor's principal value of largest size. A coupling is the size of eQVzz/h, for the isotope's tabulated quadrupole moment Q (Stone, IAEA, INDC(NDS)-0833, 2021). A site's number counts its element's sites in the structure's order.", "Spin–orbit coupling is left out, which can move the gradients at and beside Hg and I. In our tests it moved some heavy elements' by next to nothing, and Bi's in Bi₂Se₃ by over half.", "We haven't compared a gradient at Hg with measurement, so the known error doesn't cover it.", "The remaining notes are on the crystal's structure and ground state.", "The gap in r²SCAN+rVV10 is typically 20 to 30% too narrow, by our tests."], "caution": "Some of these results are doubtful; see the notes after them.", "structure": {"cell": {"a": 7.268, "b": 5.248, "c": 12.547}, "sites": [["Hg", "4c", 0.0949, 0.25, 0.2351], ["N", "4c", 0.071, 0.25, 0.845], ["I", "4c", 0.3727, 0.25, 0.0932], ["O", "4c", 0.4376, 0.25, 0.72], ["O", "8d", 0.1354, 0.0423, 0.8765]], "relaxed_in": "r²SCAN+rVV10", "starting_structure": "a calculated one from the Materials Project"}, "values": {"sites": {"Hg": {"Vzz_1e21_V_per_m2": -35.3, "asymmetry": 0.5, "Vzz_axis": "towards a neighbouring I", "isotope": "201Hg", "quadrupole_coupling_size_MHz": 330, "highest_NQR_line_MHz": 172}, "N": {"Vzz_1e21_V_per_m2": 0.22, "asymmetry": 0.27, "isotope": "14N", "quadrupole_coupling_size_MHz": 0.111, "highest_NQR_line_MHz": 0.091}, "I": {"Vzz_1e21_V_per_m2": -67.5, "asymmetry": 0.02, "isotope": "127I", "quadrupole_coupling_size_MHz": 1123, "highest_NQR_line_MHz": 337}, "O1": {"Vzz_1e21_V_per_m2": 20.8, "asymmetry": 0.62, "isotope": "17O", "quadrupole_coupling_size_MHz": 12.9, "highest_NQR_line_MHz": 3.62}, "O2": {"Vzz_1e21_V_per_m2": 20.7, "asymmetry": 0.82, "isotope": "17O", "quadrupole_coupling_size_MHz": 12.8, "highest_NQR_line_MHz": 3.48}}}, "ground_state": {"method": "r²SCAN+rVV10", "program": "dft", "energy_above_hull_meV_per_atom": 0, "magnetic_order": "none"}, "notes_on_the_results": {"notes": ["Where the asymmetry is near 1, Vzz's sign and axis say little."]}, "run_times": {"this_property": ["r²SCAN+rVV10 single point with electric field gradients (24 atoms, 105 k-points): 29 s on 4 vCPUs (Intel Xeon)."]}}